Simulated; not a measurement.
{"reaction": "[Zr(OH)₄(H₂O)₂] + C₆H₁₃NO₄ ⇌ [Zr(C₆H₁₀NO₄)(OH)(H₂O)₂] + 3 H₂O", "what": "Exchange of hydroxide, oxide or water for C₆H₁₃NO₄, to give Zr(IV) with 1 × bicinate, at a net charge of 0", "ligand": {"name": "bicinate", "as_a_neutral_molecule": "C₆H₁₃NO₄", "SMILES_without_its_movable_protons,_and_with_its_donors_numbered": "[N:1](CC[O-:4])(CC[O-:5])CC([O-:2])=[O:3]"}, "about": "An equilibrium in water at 25 °C and infinite dilution, of the sort that decides what wet etches, cleans and polishes dissolve and keep in solution. A complex here has one central atom, and is given in its lowest form found, with whatever number of bound waters that has. Ions and ligands are crossed to fill series, so many of these species would really precipitate, polymerise or react further, or form too slowly to be seen, and none of that is considered.", "series": ["Exchange of hydroxide, oxide or water for C₆H₁₃NO₄, to give M(IV) with 1 × bicinate, at a net charge of 0", "Exchange of hydroxide, oxide or water for L, with a charge of 0, to give Zr(IV) with 1 × L, at a net charge of 0", "Exchange of hydroxide, oxide or water for C₆H₁₃NO₄, to give Zr(IV) with n × bicinate, at a net charge of 0", "Exchange of hydroxide, oxide or water for C₆H₁₃NO₄, to give Zr(IV) with 1 × bicinate, at a net charge of q"], "method": {"solvent": "There are two models of the water, both inside a continuum. The fuller one gives each solute 12 explicit outer waters, beyond any that are bound to its centre. The other has no outer waters. The continuum has no hydrogen bonds, and hydrates small or highly charged ions too weakly, so without outer waters a reaction that neutralises charge is often too favourable by many powers of ten.", "structures": "The learned potential OrbMol-v2, with a cheap continuum and corrections from DFT, searched the number of bound waters, the donors, the protons' places, the shape and the conformation. The lowest forms were then relaxed in B3LYP-D4 by PySCF, in C-PCM water with SMD's radii, with def2-SVP on H to F, def2-TZVP on heavier atoms (less the main groups' f functions), and diffuse functions on N, chalcogens and halogens. They were ranked by their free energy in ωB97M-V, the main method, less 8 kJ/mol for each bound water, which is our estimate of its gain from outer waters. The lowest was given outer waters, as were any close second and any likely form with one or two more bound waters, which may last only among outer ones. The lowest of those was then taken, by that method and the potential's vibrations, or by DFT's own where those were in doubt. It's used in every method. The model with no outer waters uses the form from which that cluster was begun, which needn't be its own lowest. Except under its clusters, a species is described below as it is with no outer waters.", "outer_waters": "The learned potential searched about 250 arrangements of the outer waters on that form, and B3LYP-D4 relaxed the whole of the likeliest cluster in which the solute keeps its protons and ligands. Its vibrations are from one-sided differences of DFT's forces, less the potential's estimate of their anharmonic error. A solute X has the chemical potential of X(H₂O)₁₂, less that of (H₂O)₁₂ at a twelfth of the liquid's concentration. One minimum so stands for the liquid's many arrangements. Bound waters may come off as it relaxes, which leaves more than 12 outer ones, and those further ones are subtracted at water's own chemical potential. The solute's conformation isn't searched again among the waters, so it may keep an inner hydrogen bond that they would really open. A free ligand, or an ion with only water's ligands, usually has the mean of two or three independent searches. Any CCSD(T) value with outer waters is ωB97M-V's, plus what CCSD(T) changes in the reaction without them, in which each proton is for this counted as H₃O⁺ less H₂O. There is none if a species has another form among the waters.", "free_energies": "All methods share the terms for nuclear motion: a rigid rotor with B3LYP-D4's unscaled harmonic vibrations, from differences of its forces, with Grimme's free-rotor entropy for modes under about 100 cm⁻¹. Small imaginary wavenumbers, which waters' nearly free turns often give, count as real. The terms include the spin's multiplicity and the symmetry number, which for a complex and its clusters is that of its donors on the nearest ideal polyhedron, halved if it's chiral and its ligand isn't. A linear complex has the whole molecule's, if that is larger. Other forms, conformers and orbital degeneracy aren't counted. Solutes are at 1 mol/L, and water is the pure liquid.", "stand_ins": "So it searched again, with a closed-shell element standing in for the centre, for the outer waters of [Zr(OH)₄(H₂O)₂], and for the outer waters of [Zr(C₆H₁₀NO₄)(OH)(H₂O)₂]. DFT relaxed both results with the real element, and the second was taken if it was clearly lower or a new form.", "energies": "Final energies are single points by PySCF, in the def2-TZVPD basis with density fitting, in SMD's continuum of water at 25 °C, with SMD18's radii for Br and I and at least 2 Å for each metal. Elements past Kr have def2's scalar-relativistic core potentials, and there is no other relativity, no spin–orbit coupling and no counterpoise correction. The second continuum is C-PCM, with 1.2 times the van der Waals radii (1.32 Å for H, and at least 2.4 Å for metals) and no surface tensions. The values in a vacuum are on the same structures. There most ions with two or more negative charges don't bind their last electrons, which only the basis holds in. ", "water": "With outer waters, a water molecule's chemical potential is the step from (H₂O)₁₂ to (H₂O)₁₃, by the means of about 16 searches of each. Without them, it's that of one molecule in the continuum, at 55.34 mol/L.", "properties": "Charges, spins and Wiberg's bond orders are of ωB97M-V's orbitals in SMD, in intrinsic atomic orbitals that are built on the free atoms' Hartree–Fock orbitals. The frontier levels are that calculation's too, where the lowest empty one is often a diffuse state, and the dipole is about the centre of mass.", "tests": "Of 464 species that were searched again with twice the starts, 13 came out over 14 kJ/mol lower with outer waters, which is 2.5 powers of ten in a constant, and 13 as much higher. The largest fall was 25 kJ/mol. Of 925 searches of outer waters on ions that had several, 1 ended over 25 kJ/mol above their middle one, or the lower of two. Such a stray is left out, but wouldn't be noticed in a complex with a ligand, which nearly always has only one. In 189 reactions with no outer waters, ωB97M-V/def2-QZVPPD was 2.9 kJ/mol from the main method on average (4.2% of their free energies' mean size). In 189 reactions with no outer waters, ωB97M-V by Psi4 was 0.9 kJ/mol from the main method on average (1.3% of their free energies' mean size).", "runs": "The runs below include those on rival forms, whose warnings needn't apply to the forms that are used."}, "results": [{"model": "with 12 outer waters", "equation": "[Zr(OH)₄(H₂O)₂] + C₆H₁₃NO₄ ⇌ [Zr(C₆H₁₀NO₄)(OH)(H₂O)₂] + 3 H₂O", "known_error": "We found too few measured constants of this sort to check it. As a rough guide, this is the check of our binding constants. Against 553 binding constants that were measured, or follow from measured constants, ωB97M-V's values with 12 outer waters were 2.5 powers of ten off on average (50% of their mean size), with a mean error of +1.8.", "scatter": "Independent searches of one solute's outer waters scatter by about 6 kJ/mol, which here is a standard deviation of about 1.3 in the value.", "log₁₀ K of exchange": {"ωB97M-V": 9.2, "PBE0-D3(BJ)": 9.3, "r²SCAN-D4": 7.8}, "agreement": "The 3 methods agree in sign, and span 1.5, or 16% of ωB97M-V's value. They share the structures and the model of the water, whose errors aren't in that spread."}, {"model": "with no outer waters", "equation": "[Zr(OH)₄(H₂O)₂] + C₆H₁₃NO₄ ⇌ [Zr(C₆H₁₀NO₄)(OH)(H₂O)₂] + 3 H₂O", "known_error": "We found too few measured constants of this sort to check it. As a rough guide, this is the check of our binding constants. Against 553 binding constants that were measured, or follow from measured constants, ωB97M-V's values with no outer waters were 9.3 powers of ten off on average (185% of their mean size), with a mean error of +9.3.", "log₁₀ K of exchange": {"ωB97M-V": 8.6, "PBE0-D3(BJ)": 8.3, "r²SCAN-D4": 7.0, "LC-ωPBE-D3(BJ)": 9.4}, "agreement": "The 4 methods agree in sign, and span 2.4, or 28% of ωB97M-V's value. They share the structures and the model of the water, whose errors aren't in that spread.", "in_another_continuum": {"ωB97M-V in C-PCM": 10.9}}], "free_energy's_parts_kJ_per_mol": {"ωB97M-V energy in a vacuum": -106.2, "ωB97M-V SMD solvation": 84.3, "B3LYP-D4 nuclear motion, with spin and symmetry": -27.3, "total with no outer waters": -49.2, "ωB97M-V change to the model with outer waters": -3.3, "total with 12 outer waters": -52.6}, "species": [{"species": "[Zr(OH)₄(H₂O)₂]", "spin": "singlet", "coordination_number": 6, "shape": "distorted octahedral", "opposite_each_other": ["H₂O and OH", "H₂O and OH", "OH and OH"], "bonds_to_the_centre": [{"donor": "OH", "B3LYP-D4_lengths_Å": [2.015, 2.015, 2.033, 2.061], "ωB97M-V_bond_orders": [0.83, 0.83, 0.79, 0.7]}, {"donor": "H₂O", "B3LYP-D4_lengths_Å": [2.362, 2.386], "ωB97M-V_bond_orders": [0.27, 0.25]}], "ωB97M-V_charges_e": {"Zr": 1.71, "H₂O, on average": 0.15, "OH, on average": -0.51}, "most_positive_proton": {"on": "O", "ωB97M-V_charge_e": 0.434, "B3LYP-D4_bond_length_Å": 0.97}, "ωB97M-V_levels_eV": {"highest filled": -10.62, "lowest empty": 0.563}, "ωB97M-V_dipole_D": 12.21, "ωB97M-V_SMD_solvation_energy_kJ_per_mol": -176.8, "B3LYP-D4_zero_point_energy_kJ_per_mol": 250.1, "symmetry_number": 2, "searched": {"relaxations by the learned potential": 264, "constitutions ranked by DFT": 14, "forms that DFT began to relax": 6}, "other_forms": [{"form": "[Zr(OH)₄(H₂O)]", "spin": "singlet", "shape": "trigonal bipyramidal", "donors": {"OH": 4, "H₂O": 1}, "free_energy_above_it_with_no_outer_waters_kJ_per_mol": {"ωB97M-V": 7.4, "PBE0-D3(BJ)": 0.7, "r²SCAN-D4": 7.3, "LC-ωPBE-D3(BJ)": 3.1}}, {"form": "[Zr(OH)₄(H₂O)₃]", "spin": "singlet", "shape": "capped octahedral", "donors": {"H₂O": 3, "OH": 4}, "free_energy_above_it_with_no_outer_waters_kJ_per_mol": {"ωB97M-V": 27.1, "PBE0-D3(BJ)": 32.0, "r²SCAN-D4": 24.3, "LC-ωPBE-D3(BJ)": 34.2}}], "its_clusters_with_outer_waters": [{"hydrogen_bonds_given_to_the_outer_waters": 7, "hydrogen_bonds_taken_from_them": 5, "ωB97M-V_charge_on_them_e": 0.01, "B3LYP-D4_bonds_to_the_centre_Å": {"OH": [2.018, 2.043, 2.054, 2.1], "H₂O": [2.294, 2.315]}, "ωB97M-V_chemical_potential_less_that_with_no_outer_waters_kJ_per_mol": -18.4}, {"hydrogen_bonds_given_to_the_outer_waters": 7, "hydrogen_bonds_taken_from_them": 4, "ωB97M-V_charge_on_them_e": 0.1, "B3LYP-D4_bonds_to_the_centre_Å": {"OH": [2.018, 2.028, 2.04, 2.074], "H₂O": [2.307, 2.366]}, "ωB97M-V_chemical_potential_less_that_with_no_outer_waters_kJ_per_mol": -4.7}, {"hydrogen_bonds_given_to_the_outer_waters": 8, "hydrogen_bonds_taken_from_them": 7, "ωB97M-V_charge_on_them_e": -0.05, "B3LYP-D4_bonds_to_the_centre_Å": {"OH": [2.003, 2.031, 2.077, 2.115], "H₂O": [2.304, 2.339]}, "ωB97M-V_chemical_potential_less_that_with_no_outer_waters_kJ_per_mol": -9.5}]}, {"species": "C₆H₁₃NO₄", "spin": "singlet", "the_ligands'_movable_protons_are_on": {"amine N": 1, "alcohol O": 2}, "most_positive_proton": {"on": "O", "ωB97M-V_charge_e": 0.415, "B3LYP-D4_bond_length_Å": 0.969}, "ωB97M-V_most_negative_donor's_charge_e": -0.73, "ωB97M-V_levels_eV": {"highest filled": -10.062, "lowest empty": 0.979}, "ωB97M-V_dipole_D": 15.43, "ωB97M-V_SMD_solvation_energy_kJ_per_mol": -162.3, "B3LYP-D4_zero_point_energy_kJ_per_mol": 537.3, "symmetry_number": 1, "searched": {"relaxations by the learned potential": 440, "constitutions ranked by DFT": 6, "forms that DFT began to relax": 9}, "its_clusters_with_outer_waters": [{"hydrogen_bonds_given_to_the_outer_waters": 2, "hydrogen_bonds_taken_from_them": 5, "ωB97M-V_charge_on_them_e": -0.2, "ωB97M-V_chemical_potential_less_that_with_no_outer_waters_kJ_per_mol": 8.4}, {"hydrogen_bonds_given_to_the_outer_waters": 1, "hydrogen_bonds_taken_from_them": 7, "ωB97M-V_charge_on_them_e": -0.24, "ωB97M-V_chemical_potential_less_that_with_no_outer_waters_kJ_per_mol": -4.8}, {"hydrogen_bonds_given_to_the_outer_waters": 1, "hydrogen_bonds_taken_from_them": 5, "ωB97M-V_charge_on_them_e": -0.23, "ωB97M-V_chemical_potential_less_that_with_no_outer_waters_kJ_per_mol": -0.1}]}, {"species": "[Zr(C₆H₁₀NO₄)(OH)(H₂O)₂]", "spin": "singlet", "coordination_number": 7, "shape": "capped octahedral", "opposite_each_other": ["H₂O and alcohol O of C₆H₁₀NO₄", "H₂O and carboxyl O of C₆H₁₀NO₄"], "bonds_to_the_centre": [{"donor": "alcohol O of C₆H₁₀NO₄", "B3LYP-D4_lengths_Å": [2.012, 2.056], "ωB97M-V_bond_orders": [0.82, 0.72]}, {"donor": "carboxyl O of C₆H₁₀NO₄", "B3LYP-D4_lengths_Å": [2.153], "ωB97M-V_bond_orders": [0.49]}, {"donor": "amine N of C₆H₁₀NO₄", "B3LYP-D4_lengths_Å": [2.483], "ωB97M-V_bond_orders": [0.3]}, {"donor": "OH", "B3LYP-D4_lengths_Å": [2.084], "ωB97M-V_bond_orders": [0.7]}, {"donor": "H₂O", "B3LYP-D4_lengths_Å": [2.351, 2.392], "ωB97M-V_bond_orders": [0.29, 0.26]}], "ωB97M-V_charges_e": {"Zr": 1.68, "C₆H₁₀NO₄": -1.45, "H₂O, on average": 0.16, "OH": -0.54}, "most_positive_proton": {"on": "O", "ωB97M-V_charge_e": 0.433, "B3LYP-D4_bond_length_Å": 0.971}, "ωB97M-V_levels_eV": {"highest filled": -9.76, "lowest empty": 0.673}, "ωB97M-V_dipole_D": 12.05, "ωB97M-V_SMD_solvation_energy_kJ_per_mol": -162.5, "B3LYP-D4_zero_point_energy_kJ_per_mol": 604.5, "symmetry_number": 0.5, "searched": {"relaxations by the learned potential": 792, "constitutions ranked by DFT": 90, "forms that DFT began to relax": 20}, "other_forms": [{"form": "[Zr(C₆H₁₁NO₄)(OH)₂(H₂O)]", "spin": "singlet", "shape": "pentagonal bipyramidal", "donors": {"amine N of C₆H₁₁NO₄": 1, "alcohol OH of C₆H₁₁NO₄": 1, "alcohol O of C₆H₁₁NO₄": 1, "carboxyl O of C₆H₁₁NO₄": 1, "OH": 2, "H₂O": 1}, "the_ligands'_movable_protons_are_on": {"alcohol O, bound to the centre": 1}, "free_energy_above_it_with_no_outer_waters_kJ_per_mol": {"ωB97M-V": -0.4, "PBE0-D3(BJ)": 2.3, "r²SCAN-D4": 0.7, "LC-ωPBE-D3(BJ)": 0.0}}, {"form": "[Zr(C₆H₁₁NO₄)(OH)₂]", "spin": "singlet", "shape": "octahedral", "donors": {"amine N of C₆H₁₁NO₄": 1, "alcohol O of C₆H₁₁NO₄": 1, "alcohol OH of C₆H₁₁NO₄": 1, "carboxyl O of C₆H₁₁NO₄": 1, "OH": 2}, "the_ligands'_movable_protons_are_on": {"alcohol O, bound to the centre": 1}, "free_energy_above_it_with_no_outer_waters_kJ_per_mol": {"ωB97M-V": -4.4, "PBE0-D3(BJ)": -10.6, "r²SCAN-D4": -6.6, "LC-ωPBE-D3(BJ)": -10.3}}, {"form": "[Zr(C₆H₁₀NO₄)(OH)(H₂O)]", "spin": "singlet", "shape": "octahedral", "donors": {"amine N of C₆H₁₀NO₄": 1, "alcohol O of C₆H₁₀NO₄": 2, "carboxyl O of C₆H₁₀NO₄": 1, "OH": 1, "H₂O": 1}, "free_energy_above_it_with_no_outer_waters_kJ_per_mol": {"ωB97M-V": 3.3, "PBE0-D3(BJ)": -5.1, "r²SCAN-D4": -0.5, "LC-ωPBE-D3(BJ)": -2.8}}], "B3LYP-D4_harmonic_wavenumbers_cm⁻¹": "57 59 78 91 104 133 135 142 158 159 174 193 199 207 218 239 248 269 282 289 300 316 339 370 404 439 452 468 489 504 514 525 567 582 592 636 727 811 884 913 929 953 994 1028 1063 1075 1098 1108 1148 1180 1245 1260 1278 1281 1287 1337 1367 1373 1380 1398 1407 1433 1457 1461 1475 1480 1551 1553 1660 2994 3004 3027 3035 3037 3050 3058 3101 3116 3123 3749 3756 3813 3831 3838", "B3LYP-D4_atoms_Å": "Zr 0.000 0.000 0.000; N -1.127 1.122 1.907; C -0.722 2.544 1.822; C -0.751 2.977 0.359; O -0.185 1.956 -0.433; C -0.615 0.449 3.125; C 0.871 0.159 2.962; O 1.100 -0.403 1.689; C -2.578 0.940 1.769; C -2.897 -0.377 1.075; O -4.004 -0.907 1.199; O -1.951 -0.851 0.328; H 0.307 2.623 2.199; H -1.365 3.181 2.454; H -1.787 3.175 0.027; H -0.190 3.921 0.245; H -1.156 -0.504 3.226; H -0.823 1.053 4.026; H 1.467 1.083 3.087; H 1.190 -0.535 3.761; H -3.096 0.999 2.740; H -2.994 1.731 1.127; O 0.558 -2.319 -0.185; O 2.221 0.245 -0.731; O -0.200 -0.486 -2.017; H 1.297 -2.636 0.358; H 0.716 -2.649 -1.083; H 2.416 -0.068 -1.629; H 2.901 -0.138 -0.153; H -0.704 0.155 -2.539", "forms_compared_with_outer_waters": {"about": "Each is from its own search, and as DFT left it. Their free energies are by ωB97M-V and the learned potential's vibrations, and are unsure by about 10 kJ/mol. ", "forms": [{"form": "[Zr(C₆H₁₀NO₄)(OH)(H₂O)₂]", "spin": "singlet", "shape": "capped trigonal prismatic", "donors": {"amine N of C₆H₁₀NO₄": 1, "alcohol O of C₆H₁₀NO₄": 2, "carboxyl O of C₆H₁₀NO₄": 1, "H₂O": 2, "OH": 1}, "free_energy_kJ_per_mol": 0}, {"form": "[Zr(C₆H₁₁NO₄)(OH)₂(H₂O)]", "spin": "singlet", "shape": "pentagonal bipyramidal", "donors": {"amine N of C₆H₁₁NO₄": 1, "alcohol OH of C₆H₁₁NO₄": 1, "alcohol O of C₆H₁₁NO₄": 1, "carboxyl O of C₆H₁₁NO₄": 1, "OH": 2, "H₂O": 1}, "the_ligands'_movable_protons_are_on": {"alcohol O, bound to the centre": 1}, "free_energy_kJ_per_mol": 16}]}, "its_clusters_with_outer_waters": [{"hydrogen_bonds_given_to_the_outer_waters": 5, "hydrogen_bonds_taken_from_them": 7, "ωB97M-V_charge_on_them_e": -0.17, "B3LYP-D4_bonds_to_the_centre_Å": {"alcohol O of C₆H₁₀NO₄": [2.077, 2.137], "carboxyl O of C₆H₁₀NO₄": [2.189], "amine N of C₆H₁₀NO₄": [2.464], "OH": [2.038], "H₂O": [2.273, 2.291]}, "ωB97M-V_chemical_potential_less_that_with_no_outer_waters_kJ_per_mol": -40.1}], "the_first_cluster's_B3LYP-D4_atoms_Å": "Zr 0.000 0.000 0.000; N -1.254 0.912 1.915; C -1.218 2.398 1.856; C -1.070 2.821 0.406; O -0.007 2.071 -0.160; C -0.567 0.393 3.130; C 0.940 0.433 2.928; O 1.264 -0.220 1.709; C -2.628 0.391 1.820; C -2.615 -1.038 1.305; O -3.601 -1.774 1.439; O -1.534 -1.397 0.699; H -0.341 2.742 2.417; H -2.115 2.828 2.330; H -2.004 2.637 -0.155; H -0.853 3.901 0.345; H -0.878 -0.650 3.279; H -0.875 0.970 4.018; H 1.309 1.473 2.908; H 1.430 -0.070 3.780; H -3.161 0.449 2.783; H -3.195 0.986 1.088; O 0.990 -2.000 -0.433; O 1.844 0.442 -1.286; O -1.061 -0.182 -1.730; H 1.188 -2.585 0.326; H 0.707 -2.551 -1.215; H 1.960 -0.195 -2.035; H 2.666 0.422 -0.740; H -0.790 0.234 -2.577; O 0.008 0.870 -4.143; H 0.723 0.216 -4.013; H 0.297 1.686 -3.665; O 1.841 -1.217 -3.447; H 2.644 -1.461 -3.931; H 1.386 -2.060 -3.233; O -0.814 -4.089 1.283; H 0.024 -3.830 1.718; H -1.168 -3.230 0.969; O 3.621 0.554 0.762; H 2.836 0.164 1.241; H 4.392 0.018 0.995; O -0.099 -5.571 -0.925; H 0.669 -6.106 -0.674; H -0.336 -5.059 -0.110; O 1.560 -2.844 2.159; H 2.485 -3.079 2.318; H 1.527 -1.849 2.094; O 2.435 3.134 0.515; H 2.995 2.351 0.686; H 1.546 2.747 0.310; O -2.262 -2.426 -2.593; H -1.899 -1.577 -2.220; H -2.727 -2.870 -1.847; O -3.579 -3.764 -0.497; H -2.979 -4.465 -0.198; H -3.581 -3.110 0.243; O 0.267 -3.408 -2.577; H -0.683 -3.122 -2.658; H 0.226 -4.273 -2.102; O 3.100 3.993 -1.998; H 3.799 3.414 -2.337; H 2.940 3.685 -1.069; O 0.503 3.120 -2.643; H 0.309 2.724 -1.756; H 1.428 3.438 -2.553"}], "run_times": ["a search by a learned potential (OrbMol-v2, with a cheap continuum), with single points by B3LYP-D4 in C-PCM water in PySCF, 2 runs (3 to 21 atoms): 18 to 189 s each on 8 vCPUs (AMD EPYC).", "relaxation of the likeliest forms by B3LYP-D4 in C-PCM water, in PySCF, 3 runs (18 to 24 atoms): 296 to 566 s each on 8 vCPUs (AMD EPYC, Intel Xeon).", "a search by a learned potential (OrbMol-v2, with a cheap continuum), with single points and forces by B3LYP-D4 in C-PCM water in PySCF (21 atoms): 198 s on 8 vCPUs (Intel Xeon).", "relaxation of the likeliest forms by B3LYP-D4 in C-PCM water, in PySCF (3 atoms): 17 s on 4 vCPUs (AMD EPYC).", "vibrations by B3LYP-D4 in C-PCM water, in PySCF, 2 runs (3 to 12 atoms): 5 to 289 s each on 4 vCPUs (AMD EPYC).", "def2-TZVPD single points in PySCF, in four functionals in SMD water, and in ωB97M-V also in C-PCM and a vacuum, 9 runs (3 to 24 atoms): 11 to 787 s each on 4 vCPUs (AMD EPYC).", "vibrations by B3LYP-D4 in C-PCM water, in PySCF, 7 runs (15 to 30 atoms): 212 to 2,224 s each on 16 vCPUs (AMD EPYC, Intel Xeon).", "a search for forms with more bound waters by a learned potential (OrbMol-v2, with a cheap continuum), with single points by B3LYP-D4 in C-PCM water in PySCF, 2 runs (21 to 33 atoms): 81 to 92 s each on 8 vCPUs (Intel Xeon).", "a search of outer waters by a learned potential (OrbMol-v2, with a cheap continuum), 8 runs (51 to 66 atoms): 812 to 1,881 s each on 32 vCPUs (AMD EPYC, Intel Xeon).", "relaxation with outer waters by B3LYP-D4 in C-PCM water, in PySCF, 9 runs (51 to 60 atoms): 617 to 1,086 s each on 16 vCPUs (AMD EPYC, Intel Xeon).", "a search of outer waters by a learned potential (OrbMol-v2, with a cheap continuum), with a closed-shell stand-in for the centre, 5 runs (51 to 66 atoms): 748 to 1,656 s each on 32 vCPUs (AMD EPYC, Intel Xeon).", "vibrations with outer waters by B3LYP-D4 in C-PCM water, in PySCF, 19 runs (51 to 66 atoms): 1,407 to 4,064 s each on 32 vCPUs (AMD EPYC, Intel Xeon).", "def2-TZVPD single points in PySCF, in three functionals in SMD water, 3 runs (51 atoms): 867 to 1,027 s each on 16 vCPUs (AMD EPYC, Intel Xeon).", "a search by a learned potential (OrbMol-v2, with a cheap continuum), with single points by B3LYP-D4 in C-PCM water in PySCF, 2 runs (24 to 39 atoms): 270 to 948 s each on 16 vCPUs (AMD EPYC).", "a search by a learned potential (OrbMol-v2, with a cheap continuum), with single points and forces by B3LYP-D4 in C-PCM water in PySCF, 3 runs (24 to 42 atoms): 193 to 1,364 s each on 16 vCPUs (AMD EPYC, Intel Xeon).", "def2-TZVPD single points in PySCF, in three functionals in SMD water, 5 runs (60 to 66 atoms): 798 to 1,494 s each on 32 vCPUs (AMD EPYC, Intel Xeon).", "relaxation of the likeliest forms by B3LYP-D4 in C-PCM water, in PySCF, 3 runs (30 to 33 atoms): 699 to 1,481 s each on 16 vCPUs (AMD EPYC, Intel Xeon).", "def2-TZVPD single points in PySCF, in four functionals in SMD water, and in ωB97M-V also in C-PCM and a vacuum, 9 runs (27 to 30 atoms): 606 to 1,094 s each on 8 vCPUs (AMD EPYC, Intel Xeon).", "relaxation with outer waters by B3LYP-D4 in C-PCM water, in PySCF, 4 runs (66 atoms): 913 to 1,501 s each on 32 vCPUs (AMD EPYC)."]}